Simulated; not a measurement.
{"formula": "C16H12F3NO3", "space_group": "P-1", "property": "band gap", "method": {"name": "HSE06, without phonons or spin–orbit coupling, but for the values that name the coupling", "program": "dft", "known_error": ""}, "notes": ["HSE06's band edges were sought on its k-mesh, at points where the ground state's bands lie at or near their edges, and where its own levels pointed to a narrower gap. So a place that symmetry doesn't fix is usually taken from those bands, and is only rough.", "Coordinates of k are in the reciprocal axes of the conventional cell."], "values": {"band_gap_eV": 2.93, "gap_type": "direct", "valence_top_at": "near k = (0.06, 0.33, −0.11)", "conduction_bottom_at": "near k = (0.06, 0.33, −0.11)", "least_direct_gap_eV": 2.93, "band_gap_with_spin_orbit_eV": 2.93}, "structure": {"cell": {"a": 6.795, "b": 9.66, "c": 11.001, "alpha": 97.33, "beta": 106.62, "gamma": 99.61}, "sites": [["C", "2i", 0.0304, 0.042, 0.2776], ["C", "2i", 0.0418, 0.2102, 0.7214], ["C", "2i", 0.0404, 0.929, 0.3451], ["C", "2i", 0.0706, 0.986, 0.856], ["C", "2i", 0.1326, 0.1889, 0.3443], ["C", "2i", 0.1316, 0.2395, 0.8562], ["C", "2i", 0.1506, 0.1243, 0.9224], ["C", "2i", 0.1966, 0.3874, 0.922], ["C", "2i", 0.2588, 0.4324, 0.0509], ["C", "2i", 0.2836, 0.6434, 0.6136], ["C", "2i", 0.3174, 0.5808, 0.1144], ["C", "2i", 0.3333, 0.6965, 0.0493], ["C", "2i", 0.3625, 0.6117, 0.2492], ["C", "2i", 0.3941, 0.8336, 0.1187], ["C", "2i", 0.4015, 0.796, 0.6888], ["C", "2i", 0.4214, 0.7513, 0.3132], ["H", "2i", 0.0304, 0.2986, 0.6701], ["H", "2i", 0.082, 0.896, 0.9052], ["H", "2i", 0.1208, 0.9496, 0.4484], ["H", "2i", 0.1997, 0.2033, 0.4508], ["H", "2i", 0.1858, 0.4656, 0.8591], ["H", "2i", 0.2307, 0.1445, 0.0255], ["H", "2i", 0.2637, 0.3556, 0.115], ["H", "2i", 0.3053, 0.6823, 0.9461], ["H", "2i", 0.3472, 0.526, 0.3026], ["H", "2i", 0.414, 0.928, 0.0763], ["H", "2i", 0.4521, 0.7827, 0.4162], ["H", "2i", 0.4836, 0.9657, 0.2999], ["O", "2i", 0.1473, 0.2901, 0.2896], ["O", "2i", 0.4355, 0.88, 0.6145], ["O", "2i", 0.4464, 0.8192, 0.8074], ["N", "2i", 0.4373, 0.8584, 0.2476], ["F", "2i", 0.0967, 0.6472, 0.5299], ["F", "2i", 0.2461, 0.5523, 0.6908], ["F", "2i", 0.3931, 0.5859, 0.5437]], "relaxed_in": "r²SCAN+rVV10", "starting_structure": "a measured one from the Crystallography Open Database"}, "ground_state": {"method": "r²SCAN+rVV10", "program": "dft", "energy_above_hull_meV_per_atom": 278, "band_gap_eV": 2.31, "magnetic_order": "none"}, "notes_on_the_results": {"notes": ["The valence bands are as high at the zone-boundary point k = (0, 0.5, −0.5), to within 0.01 eV.", "Spin–orbit coupling doesn't change the gap in r²SCAN on this structure, and so is taken not to change HSE06's.", "The remaining notes are on the crystal's structure and ground state.", "Its volume ends 5% smaller than in the measured structure from which it began. The calculation leaves out thermal and zero-point expansion."]}, "run_times": {"this_property": ["HSE06 single point with band energies (70 atoms, 18 k-points, bands at 8 k-points): 89 s on 32 vCPUs (Intel Xeon).", "r²SCAN single point, 2 runs (70 atoms): 13 s (18 k-points) and 47 s (60 k-points) on 16 vCPUs (Intel Xeon).", "r²SCAN single point with band energies, 2 runs (70 atoms, 18 k-points): 39 s (bands at 60 k-points) and 73 s (bands at 96 k-points) on 16 vCPUs (Intel Xeon).", "r²SCAN+SOC single point with band energies (70 atoms, 18 k-points, with a search for the band edges over many further k-points): 59 s on 16 vCPUs (Intel Xeon).", "Together these used 1.8 vCPU-hours.", "Of these, the runs added for a study of the band edges with spin–orbit coupling (methods run: r²SCAN, r²SCAN+SOC) used 62 vCPU-minutes.", "A calculation may also rest on runs that weren't added for it."]}}